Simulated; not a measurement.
{"series": "Ions by the loss of NH2 from M(NH2)(OiPr), in the gas", "what_changes": "the central atom, M", "about": "These values are gathered from the members' own records, and the series may have further members that aren't given here. A pair of members is compared in the methods that have both. The methods disagree on it if two put it in opposite orders, each by more than any stated margin, and it's otherwise too close to tell if one is within that margin. Signs are counted likewise. A percentage is null where the mean size is within the margin. Agreement between methods doesn't show that they're right.", "quantities": [{"quantity": "the threshold at 0 K of dissociative attachment, with the electron on what is lost, in eV", "methods_and_checks": ["A threshold is the least energy that an electron has to bring for the parts at rest, with no barrier or resonance calculated, and a negative one means that the step gives out energy. Single points in PySCF, in a triple-zeta basis with diffuse functions (quadruple zeta for CCSD(T)), on ωB97X-D3(BJ) structures, with a shared spin–orbit shift and, unless the value is vertical, zero-point energy. A member may never have been made. Each ion has the lowest form that any start reached. Other isomers weren't searched for, and may lie lower. Thresholds of attachment aren't checked against measurements."], "members": [{"member": "e⁻ + Mg(NH2)(OiPr) → Mg(OiPr) + NH2⁻", "ωB97M-V": 2.95, "PBE0-D3(BJ)": 2.78, "r²SCAN-D4": 2.75, "B2GP-PLYP-D3(BJ)": 2.83, "CCSD(T)": 2.85}, {"member": "e⁻ + Se(NH2)(OiPr) → Se(OiPr) + NH2⁻", "ωB97M-V": 1.87, "PBE0-D3(BJ)": 1.98, "r²SCAN-D4": 1.87, "B2GP-PLYP-D3(BJ)": 1.84, "CCSD(T)": 1.84}], "agreement": {"margin": 0.05, "all methods": {"on_each_member's_sign": {"agree": 2, "disagree": 0}, "on_each_pair's_order": {"agree": 1, "disagree": 0}}, "PBE0-D3(BJ) against ωB97M-V": {"on_each_member's_sign": {"agree": 2, "disagree": 0}, "on_each_pair's_order": {"agree": 1, "disagree": 0}, "mean_difference": -0.03, "mean_absolute_difference_as_percent_of_the_mean_size": 5.8, "mean_absolute_difference_in_changes_between_members_as_percent_of_their_mean_size": 25.9}, "r²SCAN-D4 against ωB97M-V": {"on_each_member's_sign": {"agree": 2, "disagree": 0}, "on_each_pair's_order": {"agree": 1, "disagree": 0}, "mean_difference": -0.1, "mean_absolute_difference_as_percent_of_the_mean_size": 4.1, "mean_absolute_difference_in_changes_between_members_as_percent_of_their_mean_size": 18.5}, "B2GP-PLYP-D3(BJ) against ωB97M-V": {"on_each_member's_sign": {"agree": 2, "disagree": 0}, "on_each_pair's_order": {"agree": 1, "disagree": 0}, "mean_difference": -0.075, "mean_absolute_difference_as_percent_of_the_mean_size": 3.1, "mean_absolute_difference_in_changes_between_members_as_percent_of_their_mean_size": 8.3}, "CCSD(T) against ωB97M-V": {"on_each_member's_sign": {"agree": 2, "disagree": 0}, "on_each_pair's_order": {"agree": 1, "disagree": 0}, "mean_difference": -0.065, "mean_absolute_difference_as_percent_of_the_mean_size": 2.7, "mean_absolute_difference_in_changes_between_members_as_percent_of_their_mean_size": 6.5}}}, {"quantity": "the threshold at 0 K of dissociative ionisation, in eV", "methods_and_checks": ["A threshold is the least energy that an electron has to bring for the parts at rest, with no barrier or resonance calculated, and a negative one means that the step gives out energy. Single points in PySCF, in a triple-zeta basis with diffuse functions (quadruple zeta for CCSD(T)), on ωB97X-D3(BJ) structures, with a shared spin–orbit shift and, unless the value is vertical, zero-point energy. A member may never have been made. Each ion has the lowest form that any start reached. Other isomers weren't searched for, and may lie lower. The check that follows covers only the members that are marked as within it. On 16 measured thresholds of dissociative ionisation (of halomethanes, three hydrides and three carbonyls), ωB97M-V is off by a mean of 0.25 eV (2.1%), which passes the limit of 3% that was set beforehand, as do its trends."], "members": [{"member": "e⁻ + Mg(NH2)(OiPr) → Mg(OiPr)⁺ (rearranged) + NH2 + 2 e⁻", "note": "Mg(OiPr)⁺ has 1 new Mg–C contact at a bonding distance (2.31 Å). So this value isn't comparable with an intact ion's.", "ωB97M-V": 10.64, "PBE0-D3(BJ)": 10.5, "r²SCAN-D4": 10.42, "B2GP-PLYP-D3(BJ)": 10.65, "CCSD(T)": 10.69}, {"member": "e⁻ + Se(NH2)(OiPr) → Se(OiPr)⁺ + NH2 + 2 e⁻", "ωB97M-V": 10.94, "PBE0-D3(BJ)": 10.85, "r²SCAN-D4": 10.66, "B2GP-PLYP-D3(BJ)": 10.79, "CCSD(T)": 10.99}], "agreement": {"margin": 0.05, "all methods": {"on_each_member's_sign": {"agree": 2, "disagree": 0}, "on_each_pair's_order": {"agree": 1, "disagree": 0}}, "PBE0-D3(BJ) against ωB97M-V": {"on_each_member's_sign": {"agree": 2, "disagree": 0}, "on_each_pair's_order": {"agree": 1, "disagree": 0}, "mean_difference": -0.115, "mean_absolute_difference_as_percent_of_the_mean_size": 1.1, "mean_absolute_difference_in_changes_between_members_as_percent_of_their_mean_size": 16.7}, "r²SCAN-D4 against ωB97M-V": {"on_each_member's_sign": {"agree": 2, "disagree": 0}, "on_each_pair's_order": {"agree": 1, "disagree": 0}, "mean_difference": -0.25, "mean_absolute_difference_as_percent_of_the_mean_size": 2.3, "mean_absolute_difference_in_changes_between_members_as_percent_of_their_mean_size": 20.0}, "B2GP-PLYP-D3(BJ) against ωB97M-V": {"on_each_member's_sign": {"agree": 2, "disagree": 0}, "on_each_pair's_order": {"agree": 1, "disagree": 0}, "mean_difference": -0.07, "mean_absolute_difference_as_percent_of_the_mean_size": 0.7, "mean_absolute_difference_in_changes_between_members_as_percent_of_their_mean_size": 53.3}, "CCSD(T) against ωB97M-V": {"on_each_member's_sign": {"agree": 2, "disagree": 0}, "on_each_pair's_order": {"agree": 1, "disagree": 0}, "mean_difference": 0.05, "mean_absolute_difference_as_percent_of_the_mean_size": 0.5, "mean_absolute_difference_in_changes_between_members_as_percent_of_their_mean_size": 0.0}}}, {"quantity": "the threshold at 0 K of dissociative attachment, with the electron on what remains, in eV", "methods_and_checks": ["A threshold is the least energy that an electron has to bring for the parts at rest, with no barrier or resonance calculated, and a negative one means that the step gives out energy. Single points in PySCF, in a triple-zeta basis with diffuse functions (quadruple zeta for CCSD(T)), on ωB97X-D3(BJ) structures, with a shared spin–orbit shift and, unless the value is vertical, zero-point energy. A member may never have been made. Each ion has the lowest form that any start reached. Other isomers weren't searched for, and may lie lower. Thresholds of attachment aren't checked against measurements."], "members": [{"member": "e⁻ + Mg(NH2)(OiPr) → Mg(OiPr)⁻ + NH2", "ωB97M-V": 2.32, "PBE0-D3(BJ)": 2.13, "r²SCAN-D4": 2.16, "B2GP-PLYP-D3(BJ)": 2.34, "CCSD(T)": 2.31}, {"member": "e⁻ + Se(NH2)(OiPr) → Se(OiPr)⁻ + NH2", "ωB97M-V": 0.74, "PBE0-D3(BJ)": 0.78, "r²SCAN-D4": 0.67, "B2GP-PLYP-D3(BJ)": 0.72, "CCSD(T)": 0.71}], "agreement": {"margin": 0.05, "all methods": {"on_each_member's_sign": {"agree": 2, "disagree": 0}, "on_each_pair's_order": {"agree": 1, "disagree": 0}}, "PBE0-D3(BJ) against ωB97M-V": {"on_each_member's_sign": {"agree": 2, "disagree": 0}, "on_each_pair's_order": {"agree": 1, "disagree": 0}, "mean_difference": -0.075, "mean_absolute_difference_as_percent_of_the_mean_size": 7.5, "mean_absolute_difference_in_changes_between_members_as_percent_of_their_mean_size": 14.6}, "r²SCAN-D4 against ωB97M-V": {"on_each_member's_sign": {"agree": 2, "disagree": 0}, "on_each_pair's_order": {"agree": 1, "disagree": 0}, "mean_difference": -0.115, "mean_absolute_difference_as_percent_of_the_mean_size": 7.5, "mean_absolute_difference_in_changes_between_members_as_percent_of_their_mean_size": 5.7}, "B2GP-PLYP-D3(BJ) against ωB97M-V": {"on_each_member's_sign": {"agree": 2, "disagree": 0}, "on_each_pair's_order": {"agree": 1, "disagree": 0}, "mean_difference": 0.0, "mean_absolute_difference_as_percent_of_the_mean_size": 1.3, "mean_absolute_difference_in_changes_between_members_as_percent_of_their_mean_size": 2.5}, "CCSD(T) against ωB97M-V": {"on_each_member's_sign": {"agree": 2, "disagree": 0}, "on_each_pair's_order": {"agree": 1, "disagree": 0}, "mean_difference": -0.02, "mean_absolute_difference_as_percent_of_the_mean_size": 1.3, "mean_absolute_difference_in_changes_between_members_as_percent_of_their_mean_size": 1.3}}}]}